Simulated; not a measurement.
{"formula": "Ca2SnO4", "space_group": "Imma", "property": "point defect", "of": {"defect": "interstitial Ca"}, "method": {"name": "r²SCAN supercell at one k-point, searched from several starting structures in PBEsol, corrected for its size, and set against HSE06's band edges", "program": "VASP 6.6.1, with our DFT code for the band edges and the permittivity, and pydefect 0.10.1 for the correction"}, "notes": ["Only its likeliest places were calculated, so a lower one may have been missed. Only the nearest neighbours are listed, so longer bonds may be left out. HSE06 often makes so wide a gap too narrow, by a few tenths of an eV or, in the widest, by over 2 eV, so levels may lie further from one edge or both than is given, and one just inside the true gap may be missed. The edges' error also passes into the formation energies of charged states, and of those with a shallow or localised carrier.", "The remaining notes are on the crystal's structure and ground state.", "The gap in r²SCAN is typically 20 to 30% too narrow, by our tests."], "caution": "Some of these results are doubtful; see the notes after them.", "values": {"host_band_gap_eV": 3.74, "stable_charges": [2, 1], "further_charges_may_be_stable": true, "transition_levels": [{"charges": "+2/+1", "above_valence_band_eV": null, "below_conduction_band_eV": null}], "formation_energy_with_fermi_level_at_valence_band_top_eV": {"+2": -4.66, "+1": null}, "formation_energy_with_fermi_level_in_mid_gap_eV": -0.92, "growth_for_these_energies": {"favours_the_defect": "most", "chemical_potentials_from_elements_at_0_K_eV": {"Ca": -3.41}, "in_equilibrium_with": ["the phases into which the crystal would decompose, in its place", "elemental Sn", "solid CaO from the Materials Project", "solid CaSnO₃ from the Materials Project"]}, "opposite_growth": {"chemical_potentials_from_elements_at_0_K_eV": {"Ca": -5.34}, "in_equilibrium_with": ["the phases into which the crystal would decompose, in its place", "O₂ gas at 1000 K and 1 bar", "solid CaO from the Materials Project"], "adds_to_formation_energy_eV": 1.93}, "unpaired_electrons": {"+2": 0, "+1": 1}}, "structure": {"cell": {"a": 6.474, "b": 6.645, "c": 9.523}, "sites": [["Ca", "4a", 0, 0, 0], ["Ca", "4e", 0, 0.25, 0.6114], ["Sn", "4c", 0.25, 0.25, 0.25], ["O", "8h", 0, 0.0373, 0.2486], ["O", "8i", 0.24, 0.25, 0.0364]], "relaxed_in": "r²SCAN", "starting_structure": "a guess, made by putting other elements into another crystal's structure, and relaxing or resizing it with learned potentials"}, "ground_state": {"method": "r²SCAN", "program": "our DFT code", "energy_above_hull_meV_per_atom": 77, "magnetic_order": "none"}, "notes_on_the_results": {"notes": ["Charges from +2 to 0 were calculated, in a supercell of 70 atoms whose images lie 9.5 Å apart. There, at one mean-value k-point, away from Γ, VASP relaxed a range of defect structures with PBEsol, and then, with r²SCAN, the best at each charge that the defect held. A relaxation stops, often at its first step in the second functional, once it is predicted to gain under 4 meV more in the first or 8 meV in the second, and that gain is counted. One that runs out of steps may have up to 50 meV left. The size correction (after Kumagai and Oba) uses a static permittivity of 8.2 to 10.6 by axis.", "Aligned by the mean electrostatic potential, HSE06's valence-band top lies 0.78 eV below r²SCAN's, and its conduction-band bottom 0.26 eV above r²SCAN's, whose gap is 2.69 eV with the supercell's settings. These values leave out spin–orbit coupling, which hardly changes the ground state's gap. Unless it is said below, a deep level stays put while those edges move, so its depth changes by that edge's shift.", "It isn't known whether the defect can turn negative.", "At a charge of +2, it has 6 O at 2.29 to 2.38 Å, and 2 Ca atoms have moved 1.5 Å away from it. At a charge of +1 the defect has the localised electron. 32% of its orbital is on one Sn, with 37% in all on five O nearby. The Sn's 6 bonds to O, of 2.02 to 2.23 Å, lengthen by between 0.07 and 0.26 Å.", "These energies put the crystal 51 meV per atom above its competing phases of other formulas, so it is taken as level with them, which narrows the chemical potentials' range or fixes them. From its element at 0 K, whatever else that would form, it costs 3.41 eV less.", "Its structures include those of a second search, for the crystal's doping limits, which chooses its own starting structures and charges. The best structure at a charge of +2 came from the search for a trapped electron, one of whose distortions stays when the electron is taken out. That search was then made again. Each of those new best structures, as PBEsol had it, was also relaxed at the charges beside its own, which gave no clearly lower state in which the defect holds its charge. Such a structure was kept in place of the first search's only if r²SCAN put it over 0.05 eV lower, both with and without the size correction and the band edges' moves. As a check, the structure that traps the electron was relaxed in r²SCAN without it, at a charge of +2. It ended level with the state that is counted, or 0.02 eV below it with the size correction. The values leave that gain out.", "These further numbers aren't settled. The distortion that traps the electron costs 1.15 eV, so that its light would peak at 2.47 eV.", "At a charge of +1 the electron is loosely trapped. In our tests such ones came out up to 1.1 eV deeper than in HSE06, so that charge's energy and levels aren't settled. Whether a charge more negative than +1 is stable isn't known, since that turns on an energy that this method can't give.", "These numbers aren't settled, and are only for information. With the Fermi level at the valence-band top, the formation energy came out at −1.03 eV at a charge of +1 and 2.65 eV or less at 0. A bound isn't a run's energy, but that of the next charge with a weakly bound carrier added. A localised carrier's energy is from an orbital of the distorted cell without it, and moves with its band edge from r²SCAN to HSE06. Counted from the valence-band top, the runs put the level (+2/+1) at 3.63 eV.", "O₂ is taken as no richer than at 1000 K and 1 bar, and all else is at 0 K. With the Fermi level less than 2.33 eV above the valence-band top its energy is below zero, so it would form until it had pushed the Fermi level back. No growth is in equilibrium with so unstable a crystal. Its own atoms' chemical potentials are on average 0.05 eV higher than those that are used, and one element's may be many times that, which would shift the formation energies, but not the levels.", "The remaining notes are on the crystal's structure and ground state.", "The crystal lies 77 meV per atom above another structure of this formula, a measured one (COD 1529022) in space group Pbam."], "on_the_method": {"known_error": "This sort of defect wasn't checked systematically, but donors' levels deeper than 0.1 eV were 0.4 eV from measured ones on average, and anion vacancies' 0.6 eV; formation energies were 0.5 eV off for Schottky and Frenkel pairs, nearly all in halides, and a like calculation of neutral oxygen vacancies was 0.8 eV off."}}, "run_times": {"this_property": ["Our DFT code, r²SCAN single point (14 atoms, 48 k-points): 10 s on 4 vCPUs (AMD EPYC).", "Our DFT code, HSE06 single point with band energies (14 atoms, 48 k-points, bands at 2 k-points): 51 s on 16 vCPUs (AMD EPYC).", "Our DFT code, r²SCAN single point with band energies (14 atoms, 5×5×5 k-mesh, bands at 4 k-points): 15 s on 4 vCPUs (AMD EPYC).", "Our DFT code, r²SCAN DFPT Γ-point phonons, permittivity and Born charges with their ground state (14 atoms, 48 k-points, further k-points of its own for the field's response): 21 s on 16 vCPUs (AMD EPYC).", "pydefect, finite-size charge corrections, 15 runs: 2 to 5 s each on 4 vCPUs (AMD EPYC), summing to 46 s.", "Its runs, timed or not, include those on the perfect crystal, and any on an element, but not those behind its hull of competing phases."]}}